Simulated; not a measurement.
{"film": "amorphous HfAl₂O₅", "gas": "HF", "bond": "Al–O", "reaction": "Al–O + HF → Al–F + H–O", "method": "Plane-wave PAW DFT in VASP 6.6.1, at Γ, in fixed periodic cells with one molecule and no spin. The learned potential PET-MAD, with D3(BJ), proposed paths from each bond's roomiest sides, chose the bonds that DFT repeats, and chose the optimiser's steps. r²SCAN+rVV10 converged every minimum and saddle on its own forces at 400 eV, and relaxed down both sides of each saddle. Vibrations, and the energies that an outcome or a doubt quotes, are also at those settings. The other energies are single points at those structures, at 600 eV and with harder PAW datasets for most non-metals, in r²SCAN+rVV10, r²SCAN, rev-vdW-DF2 and PBE0-D3(BJ), of which the last three may prefer other structures. The top and the products were also tried as a triplet and with opposed spins, in r²SCAN+rVV10.", "cells": "The film is modelled by 6 periodic cells, with no surface, which were chosen from 8 for a low energy and a wide gap. First the learned potential PET-MAD-S 1.6 quenched them from the melt at a median of about 70 K/ps, with springs to keep hot anions from pairing. r²SCAN, in an earlier build of our DFT code, then aged each by keeping whichever of over 100 local disturbances lowered it, and r²SCAN+rVV10 relaxed it to zero stress. This record uses 3 of them, with their atoms relaxed again in VASP.", "atoms_in_a_cell": {"Al": 28, "Hf": 14, "O": 70}, "check_against_measurements": "These reactions missed our check against the literature, which is thin, and covers only H₂O and H₂ at Si–O, Ge–O, Si–Si and Si–N. With zero-point energies, r²SCAN+rVV10's lowest energies of reaction were 0.5 to 1.6 eV under four measured enthalpies, in silica, a sodium silicate and amorphous silicon, with one sign right. That mean error of 1.1 eV, or 530% of their size, misses both our first mark of 35% and the looser 0.3 eV that replaced it. Looking afterwards, we found each measured value between our lowest and typical ones, so these quickly made cells' most strained bonds are probably weaker than those that such measurements see. Only two of three measured orders were right, as H₂ came out harder to free from silicon than from its nitride. Two barriers met their mark of 25% on average, which says little: H₂'s release from silicon was 36% too high, and SiO₂'s typical barrier for H₂O matched a value that a model only extrapolates from the growth of cracks.", "known_errors": "In 14 such reactions of small molecules, all four functionals put the top too low against CCSD(T), by 0.16 to 0.23 eV on average (12 to 18%). So their agreement doesn't bound the error, and a rate may be 10³ to 10⁴ times too high at 25 °C, though tunnelling would raise the true one. Their energies of reaction were 0.03 to 0.05 eV off (4 to 8%). At 26 bonds in films, none of them a sulphide or selenide, our second DFT code agreed in r²SCAN+rVV10 to about 0.01 eV (1 to 2%). So did a 2×2×2 mesh, but for In₂O₃ and silicon's Si–Si, where it was 0.05 to 0.08 eV higher (3 to 13%). The search can miss the molecule's lowest pose near a bond, which leaves a barrier too low. The rest is by the learned potential. In a cell twice as wide, tops moved by 0.05 eV on average (3%) and products by 0.08 eV (13%), mostly down. The choice of random bonds leaves a typical value unsure by about 0.2 eV (11% of a top, and 27% of an energy of reaction), and a lowest value depends on these cells' few most strained bonds. The search is less sure in a film with a metal. In three of six such cases, twice the effort found a top or products 0.3 to 0.4 eV lower (about half the lowest values' mean size). It moved medians by up to 0.4 eV (45% of their mean size) for H₂O, and by up to 1.9 eV (160%) for HBr in Al₂O₃, so a large molecule's typical values in a dense film mean little.", "definitions": "The molecule H–Y splits across one of the film's bonds M–X, to give M–Y and X–H. Here M is Al, X is O, and Y is the molecule's F. At a metal, Y usually ends among several cations, of which M is only one and needn't be the nearest, so a film's different bonds can give much the same products. Energies over the free gas include the strain of making room in a cell of fixed volume, which a surface would spare, and which can outweigh the bonds' own energies in a dense film or for a large molecule. The molecule reacts alone, inside the film. A second molecule, a surface, a charge or a radical can lower the barrier greatly. Other reactions, as where H goes to an atom that isn't bonded to M, weren't searched, and may be easier or end lower. These products too may lie lower once they have moved further apart. The top is the path's highest saddle, and the barrier counts from the lowest minimum found before it, which is usually the intact molecule near the bond or bound to M. Its way through the film to that minimum isn't included, and may be the slower step. The potential also proposed other forms of the molecule and of the products near the path's two ends, and the ways between those and the path weren't followed. The energy of reaction is that of the products' lowest form found. Where the film relaxed lower once the gas was taken away, energies count from that. Rates are for one bond, by harmonic transition-state theory, with no tunnelling or back reaction. Only the molecule, M, X and X's own H vibrate, none more softly than 60 cm⁻¹. A prefactor goes with the barrier as given, and so holds the zero-point term. The rate at 1 bar is the rate once there times the chance that a molecule is there, in equilibrium with an ideal gas, and free energies have each gas at 1 bar. The film needn't last at these temperatures.", "search": "The cells have 397 such bonds. The potential searched 24 at random, and 24 more whose tops or products were their cell's lowest in a quicker look at the rest. At the random ones it found products that didn't last at 11, the molecule splitting at another bond first at 8, the molecule falling apart once it was put there at 3 and no path at 2. Those counts aren't DFT's.", "summary_eV": {"the lowest top over the free gas": {"note": "Of the 6 bonds studied, the molecule splits at another bond first at 3, falls apart from a start with the bond already open at 2 and falls apart with no barrier once it's put there at 1. The lowest start from which it falls apart lies about 0.3 eV under the free gas, in r²SCAN+rVV10. By the potential, the molecule splits at another bond first at 8 of 24 random bonds, so it may have easier ways to react."}, "the barrier at the bond with the lowest top": {"note": "Of the 6 bonds studied, the molecule splits at another bond first at 3, falls apart from a start with the bond already open at 2 and falls apart with no barrier once it's put there at 1. By the potential, the molecule splits at another bond first at 8 of 24 random bonds, so it may have easier ways to react."}, "the lowest energy of reaction": {"r²SCAN+rVV10": -1.7, "r²SCAN": -1.51, "rev-vdW-DF2": -1.34, "PBE0-D3(BJ)": -1.5, "note": "With the gas taken from the path's start, the film relaxes to a form 0.76 eV over its first, so energies over the bare film may be too high by as much."}, "a typical top over the free gas": {"note": "Of the 3 typical bonds studied, the molecule splits at another bond first at 3."}, "a typical barrier": {"note": "None is given at a metal, where it would mostly measure dragging a bound molecule from another cation to a crowded bond."}, "a typical energy of reaction": {"r²SCAN+rVV10": -0.35, "r²SCAN": -0.14, "rev-vdW-DF2": -0.02, "PBE0-D3(BJ)": -0.18, "note": "It's over 3 bonds. The potential found a path of this reaction's own at only 3 of 24 random bonds. M and X stay bonded at 3 of them."}}, "methods_agree_on": {"the sign of the lowest energy of reaction": true, "the sign of a typical energy of reaction": true, "the order of their energies of reaction": true}, "bonds": [{"cell": 1, "atoms_M_and_X": [19, 112], "chosen_for": "being typical", "outcome": "By the potential, the molecule splits at another bond first, so only these products are given, as DFT relaxed them from the potential's. M and X stay bonded in the products.", "over_the_free_gas_and_the_bare_film_eV": {"products": {"r²SCAN+rVV10": -0.32, "r²SCAN": -0.1, "rev-vdW-DF2": -0.02, "PBE0-D3(BJ)": -0.12}}, "r²SCAN+rVV10": {"zero-point_energies_to_add_eV": {"products": 0.13}, "bare_film": {"M's_neighbours_Å": "O 1.84, O 1.86, O 1.92, O 1.95, O 2.01, O 2.10", "X's_neighbours_Å": "Al 1.74, Al 1.75, Al 1.84", "angles_at_X_from_M_degrees": [98, 105], "distances_Å": {"M–X": 1.84}, "Bader_charges": {"M": 2.52, "X": -1.65}, "gap_at_Γ_eV": {"r²SCAN+rVV10": 4.63, "PBE0-D3(BJ)": 6.57}}, "products": {"distances_Å": {"M–X": 2.13, "M–Y": 1.82, "Y–H": 3.58, "X–H": 0.98}, "Bader_charges": {"M": 2.52, "X": -1.5, "Y": -0.85, "H": 0.64}, "Y's_neighbours_Å": "Al 1.82, Hf 2.16, Hf 2.78", "other_bonds_changed": {"made": {"Al–O": 2, "Al(M)–O": 1, "Hf–F(Y)": 1, "Hf–O": 1}, "parted": {"Al–O": 4, "Al(M)–O": 2, "Hf–O": 3}}, "gap_at_Γ_eV": {"r²SCAN+rVV10": 4.74, "PBE0-D3(BJ)": 6.64}}, "atoms_about_M_in_the_products_Å": "Al(M) 0.00 0.00 0.00; O 1.23 -0.44 1.24; O -1.16 0.44 -1.31; F(Y) -1.17 -1.26 0.59; O 1.28 1.17 -0.57; O -0.88 1.23 1.37; O(X) 0.74 -1.35 -1.47; H(H) 1.56 -0.86 -1.69; Al 1.83 1.28 1.20; Al -0.62 -0.68 -2.64; Al 1.15 1.87 -2.16; Hf -2.72 -0.15 1.62; O 1.28 -3.03 0.55; O 0.56 0.59 -3.25; O -1.82 -1.95 -2.19; O -0.18 -2.10 2.91; Al 1.32 -3.16 -1.24; Al -2.83 -2.60 -0.90; O -3.71 -1.35 0.07; O -1.80 -3.82 0.18; O -3.04 -2.06 2.34; Hf -1.50 -3.50 2.21; O 1.74 -3.20 -3.05; O 4.15 -0.22 -2.31", "rates": {"25 °C": {"free_energy_of_reaction_eV": 0.23}, "400 °C": {"free_energy_of_reaction_eV": 0.83}, "900 °C": {"free_energy_of_reaction_eV": 1.61}}}}, {"cell": 1, "atoms_M_and_X": [25, 92], "chosen_for": "being typical", "outcome": "By the potential, the molecule splits at another bond first, so only these products are given, as DFT relaxed them from the potential's. M and X stay bonded in the products.", "over_the_free_gas_and_the_bare_film_eV": {"products": {"r²SCAN+rVV10": -0.38, "r²SCAN": -0.17, "rev-vdW-DF2": -0.04, "PBE0-D3(BJ)": -0.22}}, "r²SCAN+rVV10": {"zero-point_energies_to_add_eV": {"products": 0.14}, "bare_film": {"M's_neighbours_Å": "O 1.82, O 1.82, O 1.85, O 1.86, O 2.22", "X's_neighbours_Å": "Al 1.73, Al 1.80, Al 1.82", "angles_at_X_from_M_degrees": [98, 132], "distances_Å": {"M–X": 1.82}, "Bader_charges": {"M": 2.52, "X": -1.66}, "gap_at_Γ_eV": {"r²SCAN+rVV10": 4.63, "PBE0-D3(BJ)": 6.57}}, "products": {"distances_Å": {"M–X": 2.0, "M–Y": 1.79, "Y–H": 2.9, "X–H": 0.98}, "Bader_charges": {"M": 2.52, "X": -1.5, "Y": -0.9, "H": 0.63}, "Y's_neighbours_Å": "Al 1.79, Al 1.81", "other_bonds_changed": {"made": {"Al–F(Y)": 1, "Hf–O": 1}, "parted": {"Al(M)–O": 1}}, "gap_at_Γ_eV": {"r²SCAN+rVV10": 4.71, "PBE0-D3(BJ)": 6.63}}, "atoms_about_M_in_the_products_Å": "Al(M) 0.00 0.00 0.00; O 0.48 0.98 -1.42; F(Y) -1.70 0.43 -0.36; O 1.47 -1.05 0.19; O -0.31 1.19 1.34; O(X) -0.76 -1.56 1.00; H(H) -0.91 -2.27 0.34; Al 1.00 -2.02 1.69; Al -2.27 1.55 0.94; O -1.88 -1.49 -1.78; O 1.20 -0.60 2.79; O -2.88 0.02 1.90; Al -2.45 -1.69 1.79; O -2.40 1.42 -2.63; O 0.70 -3.79 1.18; O -3.08 -2.68 0.47; O -3.71 1.82 -0.12; Al -3.42 -2.24 -1.20; O -2.15 -2.71 3.16; Al 0.61 -4.70 -0.29; O -0.96 -4.60 -1.11", "rates": {"25 °C": {"free_energy_of_reaction_eV": 0.2}, "400 °C": {"free_energy_of_reaction_eV": 0.81}, "900 °C": {"free_energy_of_reaction_eV": 1.61}}}}, {"cell": 2, "atoms_M_and_X": [19, 56], "chosen_for": "a low top", "outcome": "With the bond already open, the molecule falls apart. It was let go from a structure that the potential had relaxed with the molecule held together, which is no minimum, and which r²SCAN+rVV10 at 400 eV puts about 0.3 eV under the free gas. The products' lowest form is 0.11 eV under the path's own end.", "over_the_free_gas_and_the_bare_film_eV": {"products": {"r²SCAN+rVV10": -1.48, "r²SCAN": -1.29, "rev-vdW-DF2": -1.08, "PBE0-D3(BJ)": -1.28}}, "r²SCAN+rVV10": {"zero-point_energies_to_add_eV": {"products": 0.11}, "bare_film": {"M's_neighbours_Å": "O 1.76, O 1.80, O 1.80, O 1.83", "X's_neighbours_Å": "Al 1.80, Al 1.88, Al 1.89", "angles_at_X_from_M_degrees": [120, 131], "distances_Å": {"M–X": 1.8}, "Bader_charges": {"M": 2.5, "X": -1.67}, "gap_at_Γ_eV": {"r²SCAN+rVV10": 4.72, "PBE0-D3(BJ)": 6.58}}, "products": {"distances_Å": {"M–X": 3.07, "M–Y": 1.92, "Y–H": 2.34, "X–H": 0.99}, "Bader_charges": {"M": 2.52, "X": -1.53, "Y": -0.9, "H": 0.65}, "Y's_neighbours_Å": "Al 1.92, Al 1.93", "other_bonds_changed": {"made": {"Al(M)–O": 1, "Al–F(Y)": 1}, "parted": {"Al–O": 1}}, "gap_at_Γ_eV": {"r²SCAN+rVV10": 4.81, "PBE0-D3(BJ)": 6.68}}, "atoms_about_M_in_the_products_Å": "Al(M) 0.00 0.00 0.00; O 1.36 1.14 0.10; O -0.15 -1.13 1.38; O -1.63 -0.14 -0.72; F(Y) 0.27 -1.48 -1.19; O -0.91 1.21 1.36; Al 0.52 2.36 1.37; Al -2.62 -1.14 0.29; H(H) 2.52 -0.87 -1.10; O -0.15 1.10 -2.67; Al -1.37 0.02 2.57; O(X) 2.74 -1.36 -0.27; Al -0.77 -3.10 -0.98; O -1.94 -2.75 0.32; Al 3.19 1.43 -0.24; Al 3.30 -1.10 1.43; O 0.70 -3.70 -0.13; O 2.46 -0.44 -2.87; O -1.79 -2.54 -2.39; O 3.60 0.68 1.46; Al 2.52 -3.26 -0.27; O 2.51 -2.86 1.62; O 2.61 -3.26 -2.19; Al 3.37 -1.91 -3.06; O 4.80 0.75 -0.96; O 4.29 -3.48 0.18", "rates": {"25 °C": {"free_energy_of_reaction_eV": -0.95}, "400 °C": {"free_energy_of_reaction_eV": -0.37}, "900 °C": {"free_energy_of_reaction_eV": 0.39}}}, "doubts": ["Some of these results are doubtful; see the notes after them."], "notes_on_the_results": {"doubts": ["With the gas taken from the path's start, the film relaxes to a form 0.36 eV over its first, so energies over the bare film may be too high by as much."]}}, {"cell": 2, "atoms_M_and_X": [26, 56], "chosen_for": "low products", "outcome": "With the bond already open, the molecule falls apart. It was let go from a structure that the potential had relaxed with the molecule held together, which is no minimum, and which r²SCAN+rVV10 at 400 eV puts about 0.9 eV over the free gas. ", "over_the_free_gas_and_the_bare_film_eV": {"products": {"r²SCAN+rVV10": -1.7, "r²SCAN": -1.51, "rev-vdW-DF2": -1.34, "PBE0-D3(BJ)": -1.5}}, "r²SCAN+rVV10": {"zero-point_energies_to_add_eV": {"products": 0.12}, "bare_film": {"M's_neighbours_Å": "O 1.83, O 1.88, O 1.89, O 1.95, O 2.06, O 2.07", "X's_neighbours_Å": "Al 1.80, Al 1.88, Al 1.89", "angles_at_X_from_M_degrees": [89, 120], "distances_Å": {"M–X": 1.88}, "Bader_charges": {"M": 2.51, "X": -1.67}, "gap_at_Γ_eV": {"r²SCAN+rVV10": 4.72, "PBE0-D3(BJ)": 6.58}}, "products": {"distances_Å": {"M–X": 4.1, "M–Y": 1.79, "Y–H": 2.52, "X–H": 0.99}, "Bader_charges": {"M": 2.5, "X": -1.51, "Y": -0.91, "H": 0.65}, "Y's_neighbours_Å": "Al 1.79, Al 2.10", "other_bonds_changed": {"made": {"Al–F(Y)": 1, "Al–O": 1, "Al–O(X)": 1}, "parted": {"Al–O(X)": 1, "Al(M)–O": 1}}, "gap_at_Γ_eV": {"r²SCAN+rVV10": 4.8, "PBE0-D3(BJ)": 6.67}}, "atoms_about_M_in_the_products_Å": "Al(M) 0.00 0.00 0.00; F(Y) -0.42 -0.13 -1.74; O 0.29 1.78 -0.02; O 1.65 -0.39 0.62; O -1.03 0.28 1.52; O -0.85 -1.68 0.09; Al -0.38 2.13 1.64; O 0.97 -2.31 -1.29; Al -0.79 -2.19 -1.73; Hf 1.38 -2.49 0.83; Al -0.12 2.47 -1.76; O -1.95 2.26 -1.38; O 1.51 1.85 -2.46; O -3.47 0.02 -0.11; Al -3.29 1.09 -1.53; O -2.61 -2.58 -1.61; O(X) -3.01 -0.29 -2.78; H(H) -2.28 -0.17 -3.44; O -0.72 -2.11 -3.63; Al 0.02 -0.76 -4.54; O -1.07 0.60 -4.53; Al -4.06 -1.92 -2.49; O -4.97 1.02 -2.18; O -3.50 2.30 -4.18; O -5.15 -1.41 -3.88; Hf -5.11 1.15 -4.24; O -4.08 -0.01 -5.80", "rates": {"25 °C": {"free_energy_of_reaction_eV": -1.16}, "400 °C": {"free_energy_of_reaction_eV": -0.57}, "900 °C": {"free_energy_of_reaction_eV": 0.19}}}, "doubts": ["Some of these results are doubtful; see the notes after them."], "notes_on_the_results": {"doubts": ["With the gas taken from the path's start, the film relaxes to a form 0.76 eV over its first, so energies over the bare film may be too high by as much."]}}, {"cell": 3, "atoms_M_and_X": [20, 80], "chosen_for": "a low top", "outcome": "Once put beside the bond, the molecule falls apart with no barrier. It was let go from a structure that the potential had relaxed with the molecule held together, which is no minimum, and which r²SCAN+rVV10 at 400 eV puts about 0.1 eV over the free gas. M and X stay bonded in the products.", "over_the_free_gas_and_the_bare_film_eV": {"products": {"r²SCAN+rVV10": -0.86, "r²SCAN": -0.64, "rev-vdW-DF2": -0.58, "PBE0-D3(BJ)": -0.69}}, "r²SCAN+rVV10": {"zero-point_energies_to_add_eV": {"products": 0.12}, "bare_film": {"M's_neighbours_Å": "O 1.79, O 1.81, O 1.85, O 1.85, O 1.92", "X's_neighbours_Å": "Al 1.80, Al 1.82, Al 1.85", "angles_at_X_from_M_degrees": [95, 125], "distances_Å": {"M–X": 1.85}, "Bader_charges": {"M": 2.5, "X": -1.65}, "gap_at_Γ_eV": {"r²SCAN+rVV10": 4.47, "PBE0-D3(BJ)": 6.43}}, "products": {"distances_Å": {"M–X": 1.94, "M–Y": 1.9, "Y–H": 2.24, "X–H": 0.98}, "Bader_charges": {"M": 2.52, "X": -1.51, "Y": -0.9, "H": 0.66}, "Y's_neighbours_Å": "Al 1.89, Al 1.90", "other_bonds_changed": {"made": {"Al–O": 2, "Al–F(Y)": 1}, "parted": {"Al–O": 1}}, "gap_at_Γ_eV": {"r²SCAN+rVV10": 4.44, "PBE0-D3(BJ)": 6.4}}, "atoms_about_M_in_the_products_Å": "Al(M) 0.00 0.00 0.00; O -1.26 -1.32 0.05; O -1.05 1.41 0.53; O 0.09 0.64 -1.75; F(Y) 0.03 -0.39 1.86; O(X) 1.51 1.09 0.53; O 1.18 -1.47 -0.54; H(H) 1.95 0.61 1.26; Al 0.44 2.55 0.92; Al -1.34 -1.69 1.81; Al 1.41 -2.75 0.64; O 0.33 3.28 -0.68; O 0.29 -2.69 2.04; O -2.41 -0.68 2.81; O 3.94 -0.09 -0.10; Al 3.57 1.53 -0.93; O 2.63 -0.58 3.22; O -0.38 1.01 4.09; O 1.97 3.60 1.26; O 2.02 1.93 3.77", "rates": {"25 °C": {"free_energy_of_reaction_eV": -0.32}, "400 °C": {"free_energy_of_reaction_eV": 0.27}, "900 °C": {"free_energy_of_reaction_eV": 1.02}}}}, {"cell": 3, "atoms_M_and_X": [26, 106], "chosen_for": "being typical", "outcome": "By the potential, the molecule splits at another bond first, so only these products are given, as DFT relaxed them from the potential's. M and X stay bonded in the products.", "over_the_free_gas_and_the_bare_film_eV": {"products": {"r²SCAN+rVV10": -0.35, "r²SCAN": -0.16, "rev-vdW-DF2": -0.01, "PBE0-D3(BJ)": -0.21}}, "r²SCAN+rVV10": {"zero-point_energies_to_add_eV": {"products": 0.14}, "bare_film": {"M's_neighbours_Å": "O 1.74, O 1.76, O 1.78, O 1.85", "X's_neighbours_Å": "Al 1.74, Al 1.78, Al 1.96", "angles_at_X_from_M_degrees": [111, 133], "distances_Å": {"M–X": 1.74}, "Bader_charges": {"M": 2.49, "X": -1.66}, "gap_at_Γ_eV": {"r²SCAN+rVV10": 4.47, "PBE0-D3(BJ)": 6.43}}, "products": {"distances_Å": {"M–X": 1.78, "M–Y": 1.78, "Y–H": 3.35, "X–H": 1.0}, "Bader_charges": {"M": 2.51, "X": -1.53, "Y": -0.89, "H": 0.65}, "Y's_neighbours_Å": "Al 1.78, Al 2.00", "other_bonds_changed": {"made": {"Al–F(Y)": 1, "Al–O": 1}, "parted": {"Al–O(X)": 1}}, "gap_at_Γ_eV": {"r²SCAN+rVV10": 4.4, "PBE0-D3(BJ)": 6.36}}, "atoms_about_M_in_the_products_Å": "Al(M) 0.00 0.00 0.00; F(Y) 0.09 -0.42 1.73; O(X) -0.51 -1.68 -0.32; O -1.27 1.16 0.52; O 0.15 0.42 -1.78; O 1.82 -0.30 0.16; H(H) -1.00 -1.65 -1.19; Al 1.94 -1.16 1.74; Al 1.40 1.71 -1.97; Al 0.64 -3.03 -0.08; Al -2.70 0.20 1.54; Al -0.15 -0.64 -3.22; O -2.21 -1.46 1.95; O -1.64 -1.26 -2.65; O 1.10 -2.79 1.64; O 2.07 -2.68 -1.15; O 1.92 -0.10 3.10; O -0.43 1.31 4.00; O -3.11 -2.79 -0.70; O -0.36 -4.11 -1.06; O 0.59 -2.27 -3.60; Al -2.76 -2.46 -2.38; O -0.14 -1.74 4.04; Al 0.75 -0.24 4.47", "rates": {"25 °C": {"free_energy_of_reaction_eV": 0.21}, "400 °C": {"free_energy_of_reaction_eV": 0.83}, "900 °C": {"free_energy_of_reaction_eV": 1.63}}}}], "run_times": ["r²SCAN+rVV10 relaxation of the film alone, in VASP, 3 runs (112 atoms): 220 to 332 s each on 16 vCPUs (AMD EPYC).", "a search for the reaction's paths with the learned potential PET-MAD and D3(BJ), 3 runs (114 atoms): 6,120 to 7,750 s each on 8 vCPUs (Intel Xeon).", "r²SCAN+rVV10 search for the saddle and its two sides, in VASP, with the learned potential PET-MAD choosing the steps, 3 runs (114 atoms): 493 to 752 s each on 16 vCPUs (AMD EPYC).", "r²SCAN+rVV10 relaxation of the products, in VASP, with the learned potential PET-MAD choosing the steps, 6 runs (114 atoms): 115 to 302 s each on 16 vCPUs (AMD EPYC, Intel Xeon).", "r²SCAN+rVV10 relaxation of the film once the gas is taken out, in VASP, with the learned potential PET-MAD choosing the steps, 6 runs (112 atoms): 427 to 1,040 s each on 16 vCPUs (AMD EPYC, Intel Xeon).", "single points in r²SCAN+rVV10, then rev-vdW-DF2, then r²SCAN, then PBE0-D3(BJ), in VASP, 10 runs (2 to 114 atoms): 238 to 2,588 s each on 16 vCPUs (AMD EPYC, Intel Xeon).", "r²SCAN+rVV10 vibrations of the reacting atoms, by finite differences, in VASP, 12 runs (112 to 114 atoms): 414 to 1,592 s each on 16 vCPUs (AMD EPYC, Intel Xeon).", "r²SCAN+rVV10 single points with no spin, opposed spins and as a triplet, in VASP, 6 runs (114 atoms): 782 to 1,744 s each on 16 vCPUs (AMD EPYC, Intel Xeon).", "r²SCAN+rVV10 relaxation and vibrations of the free gas, in VASP (2 atoms): 341 s on 16 vCPUs (Intel Xeon)."]}